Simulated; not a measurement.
{"formula": "SrLaMgTaO6", "space_group": "F-43m", "property": "spin–orbit splittings at the band edges", "method": {"name": "r²SCAN with spin–orbit coupling", "program": "dft", "known_error": "In our tests on 11 semiconductors with no atom heavier than tellurium, r²SCAN's split-off energies were typically 5% under the measured ones (in Carrier and Wei, arXiv:cond-mat/0403409), while its gaps are usually too narrow, and its spin splittings have had only one test against measurement (Sakano et al., arXiv:1205.3005)."}, "notes": ["The bands, and so the gap, were made self-consistent with spin–orbit coupling, with no atom moved.", "The remaining notes are on the crystal's structure and ground state.", "In a wide-gap oxide of Ti, V, Nb, Ta, Mo or W, the gap in r²SCAN is typically 0 to 15% below the measured edge of absorption, by our tests."], "structure": {"cell": {"a": 7.956}, "sites": [["Sr", "4a", 0, 0, 0], ["La", "4b", 0.5, 0.5, 0.5], ["Mg", "4c", 0.25, 0.25, 0.25], ["Ta", "4d", 0.75, 0.75, 0.75], ["O", "24g", 0.5029, 0.25, 0.25]], "relaxed_in": "r²SCAN", "starting_structure": "a calculated one from the Alexandria database"}, "values": {"r²SCAN_gap_without_the_coupling_eV": 3.82, "r²SCAN_gap_with_the_coupling_eV": 3.8, "valence_top_at": "Γ", "conduction_bottom_at": "X", "valence_spin_splitting_meV": 0, "conduction_spin_splitting_meV": 0, "conduction_spin_splitting_coefficient_α_eV_Å": 0.06}, "ground_state": {"method": "r²SCAN", "program": "dft", "energy_above_hull_meV_per_atom": 56, "magnetic_order": "none"}, "notes_on_the_results": {"notes": ["Without the coupling, the valence edge at Γ is a threefold level. With it, the second pair of levels there lies under 1 meV lower than the first, and the third 17 meV lower. The closest fit to one threefold level has a split-off energy of 17 meV. That doesn't count as a value, since without the coupling another level lies only 276 meV beyond it, and may be among those pairs.", "Without the coupling, the conduction edge isn't a threefold level that lies clear of the other bands, so it gets no split-off energy.", "Spins at the valence edge: the band's two branches lie within 1 meV of each other. At Γ the level is fourfold, or nearly, so no one linear coefficient describes it.", "Spins at the conduction edge: the band's two branches lie within 1 meV of each other. Near X they part by 2αk, with a linear coefficient α of 0.06 eV Å across [1 0 0] and next to nothing along it. The spins turn the opposite way to k as k goes round the point, in Dresselhaus's pattern. Their component along any one axis makes up at most 50% of their squared length, with each direction of k weighted by its splitting squared. The points that are equivalent to it, or nearly, have other axes, and over them all the share is 33%. Rashba's pattern makes up 0% of the spins' squared length, with the same weights.", "The remaining notes are on the crystal's structure and ground state.", "The crystal lies 56 meV per atom above another structure of this formula, one from the Materials Project in space group Pc."]}, "run_times": {"this_property": ["r²SCAN+SOC single point with band energies (10 atoms, 4×4×4 k-mesh, with a search for the band edges over many further k-points): 11 s on 16 vCPUs (AMD EPYC)."]}}